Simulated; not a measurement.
{"material": "Im-3m Ta(100) on Pm-3m NdZn(100)", "family": "joints between two conductors", "design": {"substrate": "NdZn", "film": "Ta", "fit": 1}, "method": "One abrupt interface between two stoichiometric slabs in vacuum, at 0 K, with the film strained to the substrate. Indices are on the axes of each space group's standard setting. Each crystal was relaxed beforehand in r²SCAN+rVV10 in VASP. The learned potential PET-MAD ranked its faces and endings, and with D3 chose the arrangement, and but for magnetic metals and some other magnets set the film's thinning and inner displacements and each slab's far face, which DFT holds as they are. r²SCAN+rVV10 in our DFT code (PAW, 480 eV, dipole correction) relaxed up to 6 Å on each side of the interface, and the same atoms of each slab alone, for up to three pairs of endings. The values are those of the pair with the highest work of separation less the cost of its two cuts, which is the potential's less what the bare slabs gain in DFT.", "check_against_measurements": {"summary": "The works were compared with published values for 30 pairs. The 6 pairs of solid elements, whose values rest on estimated surface energies, were 0.27 J/m² off (root mean square), but the 24 of a metal on a carbide, nitride or boride, mostly measured as liquid drops and then raised by 28% (the median by which the solid metals' calculated surface energies exceed their liquids' measured surface tensions), were 1.3 J/m² too high on average, and their differences hardly beat predicting none (1.15 against 1.26 J/m²). The work functions of 41 faces, nearly all of elements, were 0.31 eV off, and 0.11 eV too low on average. Works between other compounds, and the distance, are unchecked. About a fifth of the library was added after this comparison: most of its magnets, ordered alloys and semimetals, every crystal of over 24 atoms, and those with Pr, Nd or a noble gas.", "properties": {"work of separation": {"bar": "missed, with an error in a change of 1.18 J/m², against a bar of 0.45 and 1.44 for predicting no change", "least_change_taken_as_resolved": "1.45 J/m²"}, "contact potential": {"bar": "missed, with an error in a change of 0.41 eV, against a bar of 0.30 and 0.82 for predicting no change", "least_change_taken_as_resolved": "0.45 eV"}}}, "warnings": ["The 4f electrons of Nd are held in the core, as for a trivalent atom, by pslibrary's PAW files with an added f projector that was set by agreement with VASP.", "Nothing tests how far the two crystals would react in time, or whether this interface could be grown. Other faces, endings or oxygen contents can give very different values."], "substrate": {"formula": "NdZn", "space_group": "Pm-3m", "lattice_lengths_A": [3.652, 3.652, 3.652], "face": "(100)", "cells_in_the_ending": 1, "outer_planes_before_relaxing": "Zn, Nd at 1.8 Å", "on_the_relaxed_bare_face": "each element's outermost atom lies at a depth of 0.0 Å for Zn and 1.1 Å for Nd", "bare_work_function_eV": 4.04}, "film": {"formula": "Ta", "space_group": "Im-3m", "lattice_lengths_A": [3.294, 3.294, 3.294], "face": "(100)", "cells_in_the_ending": 1, "outer_planes_before_relaxing": "Ta, Ta at 1.6 Å", "note": "The lattice lengths are the unstrained crystal's, and the bare levels the strained film's.", "bare_work_function_eV": 3.95}, "fit": "5 cells of Ta(100) on 4 of NdZn(100), with [012] along [010], in 53.3 Å² and 67 atoms; the film is strained by −0.8% and −0.8% in the plane and +1.3% along its normal", "values": {"work_of_separation_J_per_m2": 3.45, "shortest_distance_across_A": 2.64, "contact_potential_eV": -0.09}, "standard_errors": {}, "definitions": {"work_of_separation_J_per_m2": "The energy to part the interface into two relaxed slabs, with the film still strained.", "shortest_distance_across_A": "The shortest distance between an atom of the substrate and one of the film.", "contact_potential_eV": "The film's work function less the substrate's, on the bare faces that join."}, "search": ["the learned potential PET-MAD, with D3's dispersion, relaxed 32 placings of 2 pairs of endings, and has a work of separation of 3.48 J/m² for this one", "NdZn ends, before relaxing and in one cell of its face, in Zn, Nd at 1.8 Å", "the potential has no spin, and was given La in place of Nd"], "other_endings": ["in the same DFT with NdZn ending in Nd, Zn at 1.8 Å, which ranks 1.08 J/m² behind: contact potential +0.88 eV and work of separation 2.42 J/m², with a bare work function of 3.07 eV for NdZn and Ta–Nd nearest across (its joined cell's furthest atom, of Nd, moved 0.65 Å)"], "bonding": "shortest distance across 2.64 Å (Ta–Zn, the film's atom first); contacts within 1.17 times their covalent radii and 0.7 Å of both atoms' shortest: Ta–Zn 37.5 per nm² at 2.64–3.05 Å", "structure": {"cell_A": [[7.304, 0.0, 0.0], [0.0, 7.304, 0.0], [0.0, 0.0, 38.4]], "symbols": "Nd Zn Nd Zn Nd Zn Nd Zn Nd Zn Nd Zn Nd Zn Nd Zn Nd Zn Nd Zn Nd Zn Nd Zn Nd Zn Nd Zn Nd Zn Nd Zn Ta Ta Ta Ta Ta Ta Ta Ta Ta Ta Ta Ta Ta Ta Ta Ta Ta Ta Ta Ta Ta Ta Ta Ta Ta Ta Ta Ta Ta Ta Ta Ta Ta Ta Ta", "substrate_atoms": 32, "positions_from_the_learned_potential_A": [[0.0, 7.3, 6.97], [1.83, 1.82, 8.71], [7.3, 7.3, 10.69], [1.83, 1.83, 12.56], [0.0, 0.0, 14.39], [1.64, 2.03, 16.32], [7.29, 0.05, 17.97], [1.7, 0.92, 20.22], [0.0, 3.64, 6.97], [1.83, 5.47, 8.71], [7.3, 3.65, 10.69], [1.83, 5.48, 12.56], [0.0, 3.65, 14.39], [1.6, 5.3, 16.34], [7.3, 3.69, 19.01], [2.79, 5.37, 20.24], [3.66, 7.3, 6.97], [5.48, 1.82, 8.71], [3.65, 7.3, 10.69], [5.48, 1.83, 12.56], [3.65, 0.0, 14.39], [5.65, 2.06, 16.33], [3.66, 0.01, 17.88], [4.53, 2.0, 20.23], [3.66, 3.64, 6.97], [5.48, 5.47, 8.71], [3.65, 3.65, 10.69], [5.48, 5.48, 12.56], [3.65, 3.65, 14.39], [5.71, 5.28, 16.35], [3.64, 3.68, 17.97], [5.63, 6.49, 20.25], [0.74, 5.89, 31.43], [0.01, 3.7, 29.97], [0.74, 5.89, 28.29], [0.01, 3.7, 26.59], [0.72, 5.89, 24.93], [0.01, 3.7, 23.18], [0.64, 5.95, 21.61], [2.2, 2.97, 31.43], [1.47, 0.78, 29.97], [2.2, 2.97, 28.29], [1.47, 0.78, 26.59], [2.2, 2.99, 24.93], [1.48, 0.79, 23.27], [2.25, 3.06, 21.61], [5.12, 4.43, 31.43], [4.39, 2.24, 29.97], [5.12, 4.43, 28.29], [4.39, 2.24, 26.59], [5.13, 4.4, 24.93], [4.41, 2.23, 23.27], [5.06, 4.32, 21.6], [6.58, 1.51, 31.43], [5.85, 6.62, 29.97], [6.58, 1.51, 28.29], [5.86, 6.62, 26.59], [6.61, 1.51, 24.93], [5.85, 6.6, 23.27], [6.69, 1.45, 21.6], [3.66, 0.05, 31.43], [2.93, 5.16, 29.97], [3.66, 0.05, 28.29], [2.93, 5.16, 26.59], [3.66, 0.05, 24.93], [2.91, 5.16, 23.27], [3.65, 0.04, 21.78]], "relaxed_positions_A": [[0.0, 7.3, 6.97], [1.83, 1.82, 8.71], [7.3, 7.3, 10.69], [1.83, 1.83, 12.56], [0.0, 0.0, 14.39], [1.63, 2.02, 16.31], [7.31, -0.0, 17.93], [1.66, 0.84, 20.21], [0.0, 3.64, 6.97], [1.83, 5.47, 8.71], [7.3, 3.65, 10.69], [1.83, 5.48, 12.56], [0.0, 3.65, 14.39], [1.63, 5.29, 16.3], [7.31, 3.67, 18.87], [2.86, 5.34, 20.22], [3.66, 7.3, 6.97], [5.48, 1.82, 8.71], [3.65, 7.3, 10.69], [5.48, 1.83, 12.56], [3.65, 0.0, 14.39], [5.68, 2.03, 16.31], [3.66, 0.02, 17.98], [4.46, 2.02, 20.22], [3.66, 3.64, 6.97], [5.48, 5.47, 8.71], [3.65, 3.65, 10.69], [5.48, 5.48, 12.56], [3.65, 3.65, 14.39], [5.67, 5.29, 16.3], [3.65, 3.67, 17.93], [5.65, 6.54, 20.23], [0.74, 5.88, 31.45], [0.01, 3.69, 29.98], [0.74, 5.88, 28.3], [0.01, 3.69, 26.61], [0.73, 5.88, 24.9], [0.01, 3.69, 23.22], [0.65, 5.86, 21.57], [2.2, 2.96, 31.45], [1.47, 0.77, 29.98], [2.2, 2.96, 28.3], [1.47, 0.77, 26.61], [2.2, 2.97, 24.9], [1.45, 0.78, 23.25], [2.18, 3.04, 21.57], [5.12, 4.42, 31.45], [4.39, 2.23, 29.98], [5.13, 4.42, 28.3], [4.4, 2.23, 26.61], [5.13, 4.41, 24.9], [4.41, 2.24, 23.24], [5.14, 4.32, 21.57], [6.58, 1.5, 31.45], [5.85, 6.61, 29.98], [6.59, 1.5, 28.3], [5.86, 6.61, 26.61], [6.6, 1.5, 24.9], [5.87, 6.6, 23.24], [6.67, 1.52, 21.57], [3.66, 0.04, 31.45], [2.93, 5.15, 29.98], [3.66, 0.04, 28.3], [2.94, 5.15, 26.61], [3.67, 0.04, 24.87], [2.92, 5.13, 23.25], [3.65, 0.03, 21.82]], "largest_force_eV_per_A": 0.066}, "run_times": ["structure search with the learned potential PET-MAD and D3 (67 atoms): 110 s on 16 vCPUs (AMD EPYC).", "r²SCAN+rVV10 relaxation of a slab in our DFT code (67 atoms): 769 s on 16 vCPUs (Intel Xeon).", "r²SCAN+rVV10 single point of a slab in our DFT code, 3 runs (32 to 67 atoms): 351 to 1,505 s each on 16 vCPUs (Intel Xeon).", "r²SCAN+rVV10 relaxation of a slab in our DFT code, 4 runs (32 to 67 atoms): 26 to 278 s each on 16 vCPUs (AMD EPYC, Intel Xeon).", "r²SCAN+rVV10 single point of a slab in our DFT code, 2 runs (35 to 67 atoms): 29 to 287 s each on 16 vCPUs (Intel Xeon)."]}